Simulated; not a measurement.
{"series": "Pb on Si's site in different crystals, at a charge of 0, as a scatterer of heat", "what_changes": "the host, in order of its own conductivity", "about": "These values are gathered from the members' own records, and the series may have further members that aren't given here. A pair of members is compared in the methods that have both. The methods disagree on it if two put it in opposite orders, each by more than any stated margin, and it's otherwise too close to tell if one is within that margin. Signs are counted likewise. A percentage is null where the mean size is within the margin. Agreement between methods doesn't show that they're right.", "quantities": [{"quantity": "the thermal resistivity that 1e20 defects per cm³ add at 300 K, in m K/kW", "methods_and_checks": ["Each value is from VASP's force constants in that method, our T-matrix for one defect, and phono3py's Boltzmann equation, with our own sum over the three lowest branches. HSE06 and PBEsol take part of their force constants from r²SCAN, so the three aren't independent. Scattering by free carriers is left out, and for dopants that give them the measured added resistivity is typically four times r²SCAN's. For other impurities r²SCAN's is typically off by a factor of 1.6, either way. Both missed our pass mark of 1.5. Defects nearly always lower the conductivity, so the tally of signs says little here."], "members": [{"member": "ordered SiGe", "r²SCAN": 16.3, "HSE06": 15.1, "PBEsol": 16.3}, {"member": "Si", "r²SCAN": 11.6, "HSE06": 11.3, "PBEsol": 12.8}, {"member": "β-Si3N4", "note": "Our conductivity of pure β-Si3N4 is 1.5 to 2 times the measured one.", "r²SCAN": 12.0, "HSE06": 11.8, "PBEsol": 13.6}, {"member": "4H-SiC", "note": "It's at 2b (0.3333, 0.6667, 0.25).", "r²SCAN": 5.39, "HSE06": 5.3, "PBEsol": 5.65}, {"member": "3C-SiC", "r²SCAN": 4.33, "HSE06": 4.24, "PBEsol": 4.51}], "agreement": {"all methods": {"on_each_member's_sign": {"agree": 5, "disagree": 0}, "on_each_pair's_order": {"agree": 10, "disagree": 0}}, "HSE06 against r²SCAN": {"on_each_member's_sign": {"agree": 5, "disagree": 0}, "on_each_pair's_order": {"agree": 10, "disagree": 0}, "mean_difference": -0.376, "mean_absolute_difference_as_percent_of_the_mean_size": 3.8, "mean_absolute_difference_in_changes_between_members_as_percent_of_their_mean_size": 8.0}, "PBEsol against r²SCAN": {"on_each_member's_sign": {"agree": 5, "disagree": 0}, "on_each_pair's_order": {"agree": 10, "disagree": 0}, "mean_difference": 0.648, "mean_absolute_difference_as_percent_of_the_mean_size": 6.5, "mean_absolute_difference_in_changes_between_members_as_percent_of_their_mean_size": 13.8}}}, {"quantity": "the fall in the conductivity, as a mean over directions, at 300 K with 1e20 defects per cm³, in per cent", "methods_and_checks": ["Each value is from VASP's force constants in that method, our T-matrix for one defect, and phono3py's Boltzmann equation, with our own sum over the three lowest branches. HSE06 and PBEsol take part of their force constants from r²SCAN, so the three aren't independent. Scattering by free carriers is left out, and for dopants that give them the measured added resistivity is typically four times r²SCAN's. For other impurities r²SCAN's is typically off by a factor of 1.6, either way. Both missed our pass mark of 1.5. Defects nearly always lower the conductivity, so the tally of signs says little here."], "members": [{"member": "ordered SiGe", "r²SCAN": 67.5, "HSE06": 66.9, "PBEsol": 63.6}, {"member": "Si", "r²SCAN": 64.8, "HSE06": 65.4, "PBEsol": 62.0}, {"member": "β-Si3N4", "note": "Our conductivity of pure β-Si3N4 is 1.5 to 2 times the measured one.", "r²SCAN": 71.4, "HSE06": 70.9, "PBEsol": 69.2}, {"member": "4H-SiC", "note": "It's at 2b (0.3333, 0.6667, 0.25).", "r²SCAN": 69.0, "HSE06": 70.6, "PBEsol": 70.1}, {"member": "3C-SiC", "r²SCAN": 67.4, "HSE06": 68.7, "PBEsol": 67.6}], "agreement": {"margin": 1.0, "all methods": {"on_each_member's_sign": {"agree": 5, "disagree": 0}, "on_each_pair's_order": {"agree": 8, "disagree": 0, "too_close_to_tell": 2}}, "HSE06 against r²SCAN": {"on_each_member's_sign": {"agree": 5, "disagree": 0}, "on_each_pair's_order": {"agree": 8, "disagree": 0, "too_close_to_tell": 2}, "mean_difference": 0.48, "mean_absolute_difference_as_percent_of_the_mean_size": 1.4, "mean_absolute_difference_in_changes_between_members_as_percent_of_their_mean_size": 41.9}, "PBEsol against r²SCAN": {"on_each_member's_sign": {"agree": 5, "disagree": 0}, "on_each_pair's_order": {"agree": 8, "disagree": 0, "too_close_to_tell": 2}, "mean_difference": -1.52, "mean_absolute_difference_as_percent_of_the_mean_size": 3.0, "mean_absolute_difference_in_changes_between_members_as_percent_of_their_mean_size": 87.8}}}, {"quantity": "the guest's mean stiffness against being moved alone, as a change in per cent from that of the atom that it replaces", "methods_and_checks": ["Each value is from VASP's force constants in that method, our T-matrix for one defect, and phono3py's Boltzmann equation, with our own sum over the three lowest branches. HSE06 and PBEsol take part of their force constants from r²SCAN, so the three aren't independent. Scattering by free carriers is left out, and for dopants that give them the measured added resistivity is typically four times r²SCAN's. For other impurities r²SCAN's is typically off by a factor of 1.6, either way. Both missed our pass mark of 1.5."], "members": [{"member": "ordered SiGe", "r²SCAN": -13.0, "HSE06": -13.0, "PBEsol": -13.0}, {"member": "Si", "r²SCAN": -16.0, "HSE06": -16.0, "PBEsol": -17.0}, {"member": "β-Si3N4", "note": "Our conductivity of pure β-Si3N4 is 1.5 to 2 times the measured one.", "r²SCAN": -22.0, "HSE06": -20.0, "PBEsol": -23.0}, {"member": "4H-SiC", "note": "It's at 2b (0.3333, 0.6667, 0.25).", "r²SCAN": -9.0, "HSE06": -8.0, "PBEsol": -10.0}, {"member": "3C-SiC", "r²SCAN": -10.0, "HSE06": -10.0, "PBEsol": -11.0}], "agreement": {"margin": 2.0, "all methods": {"on_each_member's_sign": {"agree": 5, "disagree": 0}, "on_each_pair's_order": {"agree": 8, "disagree": 0, "too_close_to_tell": 2}}, "HSE06 against r²SCAN": {"on_each_member's_sign": {"agree": 5, "disagree": 0}, "on_each_pair's_order": {"agree": 9, "disagree": 0, "too_close_to_tell": 1}, "mean_difference": 0.6, "mean_absolute_difference_as_percent_of_the_mean_size": 4.3, "mean_absolute_difference_in_changes_between_members_as_percent_of_their_mean_size": 15.6}, "PBEsol against r²SCAN": {"on_each_member's_sign": {"agree": 5, "disagree": 0}, "on_each_pair's_order": {"agree": 8, "disagree": 0, "too_close_to_tell": 2}, "mean_difference": -0.8, "mean_absolute_difference_as_percent_of_the_mean_size": 5.7, "mean_absolute_difference_in_changes_between_members_as_percent_of_their_mean_size": 6.2}}}]}